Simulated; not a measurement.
{"material": "amorphous Si₇₆C₂₄ at 2.428 g/cm³", "family": "covalent amorphous films", "design": {"base": "Si", "second": "C", "second_percent": 24, "third": null, "third_percent": 0, "fourth": null, "fourth_percent": 0, "packing": 100}, "nominal_atomic_percent": {"C": 24.0, "Si": 76.0}, "method": "One cell of this glass, which learned potentials quenched from the melt and DFT then relaxed. One cell's values scatter about the glass's. Springs hindered gas molecules from forming while it was hot, and where there is Si they also hinder any O from bonding to C or H. The density is an input. So fast a quench leaves far more dangling bonds than a real film has, and the composition may really crystallise or unmix. VASP then calculated the cells in r²SCAN+rVV10 at one k-point, without spin. A cell counts as relaxed if no force is over 0.15 eV/Å. A learned potential proposes how the ions follow a strain or a field, and directions in which it slides are pinned. That can leave one cell's modulus a fifth too high. The moduli are Voigt's averages, an upper bound. Neighbours are counted within 0.4 Å of the sum of their covalent radii but not across four-membered rings, and their means are over the atoms other than hydrogen. The mean bond length averages each kind of bond's median, and leaves out bonds to hydrogen. The formation energy is from the elements' crystals and molecules, whose runs had their own cutoff and k-meshes, with no correction. The electrons' responses are plain r²SCAN's. The spectrum is of independent electrons on a finer mesh, with the empty bands raised by HSE06's shift. The index is at 633 nm, from ε∞ in a finite field, with that spectrum's dispersion. A defect's absorption can pull a cell's index below √ε∞.", "check_against_measurements": {"summary": "Against measurements on deposited films, at their measured densities, this method's mean error, and its root-mean-square error in a change, were: Young's modulus 15% high and 31% (9 cases, and 4 with no value); index 31% high and 76% (10 cases, and 7 with no value); dielectric constant κ 4% low and 23% (13 cases, and 1 with no value). Over amorphous materials of all sorts, they were 1% high and 2% for 50 bond lengths, and 1% high and 13% for 53 coordination numbers. The index did no better than predicting no change. No formation energy or thermal conductivity was compared.", "properties": {"Young's modulus": {"bar": "missed, with an error in a change of 31%, against a bar of 22% and 143% for predicting no change", "least_change_taken_as_resolved": "37%"}, "dielectric constant κ": {"bar": "missed, with an error in a change of 23%, against a bar of 15% and 40% for predicting no change", "least_change_taken_as_resolved": "27%"}, "mean bond length": {"bar": "missed, with an error in a change of 2.7% among films, against a bar of 2% and 22% for predicting no change", "least_change_taken_as_resolved": "4%"}, "mean coordination number": {"bar": "missed, with an error in a change of 13% (15% among films), against a bar of 10% and 69% for predicting no change", "least_change_taken_as_resolved": "17%"}}, "failed": {"refractive index": "an error in a change of 76%, against a bar of 3.5% and 18% for predicting no change"}}, "atoms_in_the_cell": {"C": 24, "Si": 76}, "density_g_per_cm3": 2.428, "youngs_modulus_gpa": 141.726, "mean_coordination": 3.9, "mean_bond_length_angstrom": 2.162, "formation_energy_ev_per_atom": 0.261, "pressure_gpa": -4.394, "bulk_modulus_gpa": 81.668, "shear_modulus_gpa": 58.527, "hse06_gap_between_levels_at_gamma_ev": 0.197, "failures": ["It gave no response to a field. Its gap in r²SCAN is under 0.25 eV, which is too narrow for a finite field."], "structure_from_the_learned_potential": {"cubic_cell_side_angstrom": 11.833, "positions_angstrom": {"C": [[7.87, 2.657, 1.956], [7.493, 5.208, 3.429], [10.425, 4.041, 3.245], [0.241, 1.731, 3.706], [0.234, 11.07, 2.036], [6.678, 10.58, 1.674], [10.074, 7.154, 3.31], [9.938, 1.962, 9.57], [10.838, 2.06, 0.777], [9.384, 0.257, 2.81], [11.217, 11.192, 10.978], [5.998, 10.037, 5.311], [7.48, 7.517, 1.72], [8.275, 9.525, 3.917], [4.837, 3.93, 2.603], [8.627, 7.313, 10.604], [9.556, 5.182, 1.001], [6.725, 0.523, 4.075], [11.682, 3.654, 6.047], [6.669, 5.03, 0.302], [8.461, 0.385, 11.693], [0.565, 8.311, 0.967], [9.462, 9.513, 1.006], [9.076, 2.138, 5.127]], "Si": [[10.427, 7.127, 5.235], [6.683, 4.141, 2.053], [10.673, 8.807, 8.251], [8.171, 1.539, 3.499], [4.275, 7.914, 9.541], [0.375, 2.171, 7.202], [8.912, 8.443, 2.522], [2.073, 10.803, 8.617], [3.276, 0.158, 5.618], [0.927, 0.519, 5.026], [4.077, 1.834, 9.421], [5.762, 6.248, 8.42], [10.282, 10.781, 9.354], [10.368, 4.968, 6.439], [10.108, 5.23, 8.737], [8.533, 11.128, 1.384], [4.334, 9.874, 6.162], [10.13, 0.997, 11.22], [1.216, 4.932, 5.571], [2.875, 3.314, 5.505], [10.789, 2.831, 4.595], [5.84, 6.654, 6.05], [0.058, 10.456, 3.896], [1.999, 11.066, 1.311], [7.239, 8.645, 5.313], [7.229, 1.715, 0.393], [0.306, 3.136, 11.675], [4.916, 3.365, 4.405], [9.592, 10.852, 4.282], [4.326, 10.065, 8.587], [0.949, 8.991, 7.253], [8.656, 3.291, 9.092], [1.255, 11.323, 10.792], [11.374, 3.201, 9.408], [0.315, 4.848, 3.044], [2.673, 7.378, 3.499], [2.257, 6.649, 9.605], [4.347, 5.794, 2.548], [4.442, 8.172, 0.033], [2.659, 2.816, 11.389], [11.153, 0.873, 2.278], [5.516, 11.645, 9.989], [2.588, 1.256, 7.607], [10.437, 7.212, 9.977], [6.721, 10.581, 3.575], [2.438, 8.736, 1.415], [11.466, 5.264, 0.653], [8.047, 6.73, 8.833], [6.504, 8.901, 0.849], [3.465, 2.821, 1.784], [9.642, 3.352, 1.596], [6.526, 6.792, 3.168], [3.401, 4.887, 10.634], [5.618, 11.826, 0.659], [3.843, 0.556, 2.028], [8.123, 6.232, 0.338], [1.703, 2.944, 3.408], [7.984, 11.146, 10.183], [11.262, 9.952, 0.739], [6.627, 11.801, 5.911], [5.104, 4.016, 9.313], [1.868, 6.792, 7.203], [4.903, 5.894, 0.299], [9.026, 0.499, 6.123], [8.878, 8.059, 6.942], [6.774, 4.655, 5.13], [8.461, 3.521, 6.364], [10.376, 0.869, 8.06], [6.867, 3.622, 10.805], [9.316, 5.488, 2.928], [8.315, 9.05, 11.275], [3.66, 7.581, 5.731], [0.621, 8.431, 4.912], [0.082, 7.237, 2.609], [0.494, 7.098, 11.319], [4.929, 1.046, 4.154]]}}, "structure_relaxed_by_dft": {"cubic_cell_side_angstrom": 11.833, "positions_angstrom": {"C": [[7.87, 2.633, 1.912], [7.501, 5.168, 3.38], [10.428, 4.039, 3.192], [0.252, 1.756, 3.674], [0.215, 11.06, 2.061], [6.672, 10.582, 1.725], [10.113, 7.156, 3.306], [9.95, 1.959, 9.548], [10.835, 2.049, 0.768], [9.39, 0.258, 2.825], [11.197, 11.173, 10.979], [6.03, 10.129, 5.388], [7.45, 7.524, 1.77], [8.28, 9.532, 3.975], [4.847, 3.876, 2.557], [8.613, 7.304, 10.627], [9.548, 5.169, 0.955], [6.732, 0.565, 4.093], [11.695, 3.691, 6.034], [6.654, 5.021, 0.281], [8.46, 0.361, 11.705], [0.56, 8.311, 0.959], [9.437, 9.499, 1.033], [9.096, 2.176, 5.101]], "Si": [[10.429, 7.122, 5.253], [6.688, 4.095, 2.015], [10.657, 8.796, 8.3], [8.175, 1.555, 3.481], [4.3, 7.897, 9.553], [0.418, 2.088, 7.07], [8.896, 8.441, 2.561], [2.094, 10.717, 8.678], [3.276, 0.242, 5.676], [0.953, 0.59, 5.029], [4.071, 1.808, 9.481], [5.772, 6.264, 8.349], [10.258, 10.791, 9.339], [10.366, 4.986, 6.444], [10.084, 5.236, 8.732], [8.539, 11.13, 1.409], [4.338, 9.942, 6.18], [10.122, 0.992, 11.212], [1.256, 4.971, 5.656], [2.856, 3.34, 5.409], [10.811, 2.876, 4.567], [5.879, 6.755, 5.884], [0.066, 10.498, 3.938], [1.985, 11.072, 1.334], [7.319, 8.795, 5.471], [7.216, 1.691, 0.366], [0.323, 3.079, 11.636], [4.923, 3.369, 4.381], [9.598, 10.878, 4.307], [4.346, 10.035, 8.597], [0.955, 8.965, 7.344], [8.675, 3.312, 9.123], [1.244, 11.211, 10.815], [11.417, 3.196, 9.368], [0.306, 4.799, 2.78], [2.537, 7.417, 3.538], [2.268, 6.65, 9.642], [4.273, 5.729, 2.517], [4.437, 8.19, 0.049], [2.701, 2.827, 11.395], [11.146, 0.876, 2.276], [5.526, 11.595, 10.026], [2.532, 1.143, 7.747], [10.421, 7.186, 9.989], [6.727, 10.614, 3.618], [2.431, 8.76, 1.42], [11.431, 5.21, 0.493], [8.034, 6.698, 8.849], [6.496, 8.905, 0.881], [3.466, 2.791, 1.782], [9.632, 3.339, 1.565], [6.437, 6.68, 3.101], [3.437, 4.891, 10.623], [5.6, 11.813, 0.693], [3.826, 0.528, 2.073], [8.11, 6.209, 0.328], [1.684, 2.995, 3.338], [7.99, 11.11, 10.19], [11.234, 9.942, 0.753], [6.657, 0.07, 5.972], [5.095, 4.013, 9.254], [1.919, 6.774, 7.257], [4.907, 5.908, 0.3], [9.033, 0.538, 6.126], [8.874, 8.04, 7.023], [6.775, 4.657, 5.083], [8.467, 3.554, 6.332], [10.418, 0.867, 8.036], [6.84, 3.621, 10.775], [9.33, 5.487, 2.89], [8.284, 9.036, 11.295], [3.659, 7.658, 5.714], [0.572, 8.493, 5.036], [0.127, 7.191, 2.596], [0.489, 7.106, 11.312], [4.934, 1.056, 4.166]]}}, "run_times": ["melt and quenches on learned NEPs in LAMMPS, and an anneal on PET-MAD-S 1.6, 6 runs (100 atoms): 2,297 to 5,523 s each on 4 vCPUs (AMD EPYC, Intel Xeon).", "r²SCAN+rVV10 relaxation in VASP, 6 runs (100 atoms): 609 to 1,832 s each on 16 vCPUs (AMD EPYC).", "r²SCAN response to a field in VASP, with no result, 2 runs: 88 to 93 s each on 16 vCPUs (AMD EPYC).", "r²SCAN+rVV10 elastic constants in VASP, 6 runs (100 atoms): 712 to 1,695 s each on 16 vCPUs (AMD EPYC).", "HSE06 levels in VASP, 4 runs (100 atoms): 81 to 181 s each on 16 vCPUs (AMD EPYC, Intel Xeon).", "r²SCAN optical spectrum in VASP, 4 runs (100 atoms): 541 to 706 s each on 16 vCPUs (AMD EPYC).", "r²SCAN response to a field in VASP, 2 runs (100 atoms): 2,587 to 2,771 s each on 16 vCPUs (AMD EPYC).", "r²SCAN+rVV10 force constants in VASP, 2 runs (100 atoms): 823 to 866 s each on 16 vCPUs (AMD EPYC)."]}